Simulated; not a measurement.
{"formula": "AgGeTeO6", "space_group": "C2/c", "property": "band gap", "method": {"name": "HSE06, without phonons or spin–orbit coupling, but for the values that name the coupling", "program": "dft", "known_error": "We have no test on such magnets, and in our tests on 44 magnetic insulators of 3d metals HSE06 missed the measured gap by 0.7 eV on average."}, "notes": ["Whether the gap is direct is judged in the zone of the magnetic cell, which is twice as large as the crystal's primitive cell and folds its bands.", "That is with the moments along c, and is only an estimate, since a magnet's band edges may be other states in the two methods.", "The remaining notes are on the crystal's structure and ground state.", "r²SCAN can choose the wrong magnetic order, or give one to a crystal that really has none."], "caution": "The crystal's structure or ground state is in some doubt; see the notes after the results.", "values": {"band_gap_eV": 2.08, "gap_type": "indirect, but nearly direct", "least_direct_gap_eV": 2.11, "band_gap_with_spin_orbit_eV": 2.07, "sizes_of_the_largest_moments_within_atomic_spheres_μB": {"Ag": 0.56}}, "structure": {"cell": {"a": 5.027, "b": 8.854, "c": 9.692, "beta": 93.04}, "sites": [["Ag", "4a", 0, 0, 0], ["Ge", "4e", 0, 0.3635, 0.25], ["Te", "4e", 0, 0.6972, 0.25], ["O", "8f", 0.1408, 0.4734, 0.8577], ["O", "8f", 0.1939, 0.2201, 0.3556], ["O", "8f", 0.1968, 0.154, 0.8622]], "relaxed_in": "r²SCAN", "starting_structure": "a calculated one from the Alexandria database"}, "ground_state": {"method": "r²SCAN", "program": "dft", "energy_above_hull_meV_per_atom": 7, "band_gap_eV": 0.71, "band_gap_with_spin_orbit_eV": 0.7, "magnetic_order": "antiferromagnetic", "kind_of_order_is_decided_in_this_method": false}, "notes_on_the_results": {"notes": ["The gap with spin–orbit coupling is HSE06's, less the 0.01 eV that the coupling takes from the gap in r²SCAN on this structure.", "The remaining notes are on the crystal's structure and ground state.", "The crystal's relaxation began in space group P-31c with 18 atoms in the primitive cell, and didn't keep that symmetry.", "The magnetic order is undecided, since the states that were compared may fill their orbitals differently.", "Against the structure on which the magnetic orders were first compared, the lowest one's relaxation strains the crystal by up to 2.9% and shifts atoms by up to 0.30 Å."]}, "run_times": {"this_property": ["HSE06 single point with band energies (36 atoms, 16 k-points, bands at 7 k-points, spin-polarised): 1.7 min on 16 vCPUs (AMD EPYC)."]}}